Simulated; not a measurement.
{"formula": "HfTiO4", "space_group": "I-4m2", "property": "dielectric response", "method": {"name": "r²SCAN perturbation theory, at 0 K", "program": "dft", "known_error": "In our tests against measurements, in r²SCAN, electronic permittivities under 5, in transition metals' compounds, were typically 10% off (4 crystals)."}, "notes": ["The indices and the reflectance, at normal incidence, hold well below the gap and above the vibrations, and the polarisability is by Clausius and Mossotti's relation. A single permittivity is a mean over directions, and the single index and the reflectance follow from the mean electronic permittivity. The principal indices are listed lowest first, and the birefringence is their spread.", "Tensors have x along a and y in the plane of a and b, and a Born tensor is that of the atom at its site's listed position, with a row for each direction of the field. An element's sites are numbered in the structure's order.", "The listed frequencies are harmonic, at Γ and transverse, with each degenerate set given once, and a negative one is imaginary. Stability away from Γ wasn't calculated.", "The values leave out spin–orbit coupling.", "The remaining notes are on the crystal's structure and ground state.", "The gap in r²SCAN is typically 20 to 30% too narrow, by our tests."], "values": {"static_permittivity": null, "electronic_permittivity": 4.94, "ionic_permittivity": null, "refractive_index": 2.22, "principal_refractive_indices": [2.141, 2.263, 2.263], "birefringence": 0.122, "reflectance_below_the_gap": 0.144, "electronic_polarisability_Å3_per_formula_unit": 10.3, "static_permittivity_tensor": null, "electronic_permittivity_tensor": [[5.12, 0, 0], [0, 5.12, 0], [0, 0, 4.58]], "born_charges_e": [{"site": "Hf", "mean": 5.1, "tensor": [[5.03, 0, 0], [0, 5.03, 0], [0, 0, 5.23]]}, {"site": "Ti", "mean": 6.23, "tensor": [[6.72, 0, 0], [0, 6.72, 0], [0, 0, 5.26]]}, {"site": "O1", "mean": -2.98, "tensor": [[-1.18, 0, 0], [0, -5.39, 0], [0, 0, -2.35]]}, {"site": "O2", "mean": -2.69, "tensor": [[-1.03, 0, 0], [0, -4.15, 0], [0, 0, -2.89]]}], "infrared_active_frequencies_cm-1": [-131, 160, 230, 283, 408, 412, 510, 684], "permittivity_that_each_adds": null, "other_optical_frequencies_cm-1": [500, 586], "highest_polar_longitudinal_frequency_cm-1": 813}, "measured": ["Measured on HfTiO4 (orthorhombic, Pbcn): refractive index 2.08 (film, at 550 nm, as deposited, XPS Hf:Ti 0.48:0.52).", "Measured on HfTiO4 (orthorhombic, Pbcn): refractive index 2.2 (film, at 550 nm, annealed, XPS Hf:Ti 0.38:0.62)."], "structure": {"cell": {"a": 3.889, "c": 10.081}, "sites": [["Hf", "2a", 0, 0, 0], ["Ti", "2c", 0, 0.5, 0.25], ["O", "4e", 0, 0, 0.2131], ["O", "4f", 0, 0.5, 0.0546]], "relaxed_in": "r²SCAN", "starting_structure": "a calculated one from the Open Quantum Materials Database"}, "ground_state": {"method": "r²SCAN", "program": "dft", "energy_above_hull_meV_per_atom": 46, "magnetic_order": "none"}, "notes_on_the_results": {"notes": ["The static permittivity is too unsure to count as a result. A vibration at Γ is imaginary, at 131i cm⁻¹, so in r²SCAN the crystal would distort, unless zero-point motion or heat holds it. The ions' response holds only at a minimum. Moving the atoms along the vibration at 131i cm⁻¹ would lower the space group to Cm or C2, or further, depending on how its components are combined. From the electrons and the real vibrations alone, the static permittivity would be 22.9 in the plane of a and b and 16.0 along c, with a mean of 20.6.", "The lowest optical vibration's kinetic energy is 80% Ti and 12% O, and the highest one's 98% O.", "The remaining notes are on the crystal's structure and ground state.", "Another structure of this formula, one from the Materials Project in space group P1, lies 17 meV per atom below the crystal."]}, "run_times": {"this_property": ["r²SCAN DFPT Γ-point phonons, permittivity and Born charges with their ground state (6 atoms, 200 k-points, further k-points of its own for the field's response): 29 s on 4 vCPUs (AMD EPYC)."]}}